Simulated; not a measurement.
{"formula": "MgHfAuIn", "space_group": "P4mm", "property": "relaxed structure and formation energy", "method": {"name": "r²SCAN", "program": "our DFT code", "known_error": "On alloys and other crystals with few anions or none in our tests, it missed measured formation enthalpies by 0.05 eV per atom and volumes by 1.5% on average. Its competing phases and elements may have used any of our builds. Put on one zero, their energies agreed within 0.13 meV per atom in nine of ten, but about one magnetic run in fifty ended in another state."}, "notes": ["A learned potential took the relaxation's first steps, and DFT finished it. No distortion of lower symmetry was looked for, except any that an order of spins or orbitals brings, so the crystal may be unstable against one.", "The values with spin–orbit coupling rest on a further run, with no atom moved. All the others leave it out. In our tests on six compounds, our DFT code and VASP differed by 0.01 eV per atom on average in the coupling's effect on the formation energy.", "The hull is built from a list of measured and predicted phases of these elements, in the same method. Most of those were relaxed by a learned potential and then loosely by DFT, which in a few left the potential's cell as it was.", "In our tests the cohesive energies of 22 transition metals missed by 0.4 eV per atom on average, and a compound carries its elements' errors in proportion.", "The states at the Fermi level are averaged over about 0.1 eV.", "Our list of phases has no other structure of this formula, so none was compared."], "structure": {"cell": {"a": 3.228, "c": 7.696}, "sites": [["Mg", "1a", 0, 0, 0], ["Hf", "1a", 0, 0, 0.448], ["Au", "1b", 0.5, 0.5, 0.2118], ["In", "1b", 0.5, 0.5, 0.7198]], "relaxed_in": "r²SCAN", "before_relaxation": {"source": "a calculated one from the Alexandria database", "space_group": "P4mm", "cell": {"a": 3.245, "c": 7.796}, "sites": [["Mg", "1a", 0, 0, 0], ["Hf", "1a", 0, 0, 0.4476], ["Au", "1b", 0.5, 0.5, 0.2142], ["In", "1b", 0.5, 0.5, 0.7178]]}}, "values": {"formation_energy_eV_per_atom": -0.382, "energy_above_hull_meV_per_atom": 66, "cohesive_energy_eV_per_atom": 3.86, "band_gap_eV": 0.0, "states_at_fermi_level_per_eV_per_atom": 0.47, "unenhanced_sommerfeld_coefficient_mJ_per_K2_per_mol_of_atoms": 1.1, "density_g_per_cm3": 10.65, "volume_Å3_per_atom": 20.05, "magnetic_order": "none", "formation_energy_with_spin_orbit_eV_per_atom": -0.394, "band_gap_with_spin_orbit_eV": 0.0, "states_at_fermi_level_with_spin_orbit_per_eV_per_atom": 0.47, "dimensions_of_bonding": 3, "is_polar": true, "nearest_neighbours_Å": {"Mg–Au": 2.8, "Hf–Au": 2.92, "Hf–In": 3.1}, "neighbours": {"Mg": "4 Au at 2.80 Å, 4 In at 3.14 Å and 4 Mg at 3.23 Å", "Hf": "4 Au at 2.92 Å, 4 In at 3.10 Å and 4 Hf at 3.23 Å", "Au": "4 Mg at 2.80 Å, 4 Hf at 2.92 Å and 4 Au at 3.23 Å [distorted cuboctahedron]", "In": "4 Hf at 3.10 Å, 4 Mg at 3.14 Å and 4 In at 3.23 Å [cuboctahedron]"}, "shortest_distances_of_other_pairs_Å": {"Mg–Hf": 3.45, "Au–In": 3.79}, "lowest_mixture_of_other_formulas": [{"formula": "Mg5Au3", "space_group": "I4/mcm", "share_of_atoms": 0.4, "formation_energy_eV_per_atom": -0.542, "structure_is_from": "Alexandria"}, {"formula": "HfIn", "space_group": "P4/mmm", "share_of_atoms": 0.3, "formation_energy_eV_per_atom": -0.257, "structure_is_by_analogy": true}, {"formula": "HfAuIn", "space_group": "F-43m", "share_of_atoms": 0.3, "formation_energy_eV_per_atom": -0.514, "structure_is_by_analogy": true}], "energy_above_that_mixture_meV_per_atom": 66}, "notes_on_the_results": {"notes": ["The formation energy is relative to hcp Mg, hcp Hf, fcc Au and tetragonal In.", "No lower state came from starting with parallel or opposed spins. The first, coarse run had moments, which died in the relaxation."]}, "run_times": {"relaxation_and_ground_state": ["The learned potential PET-MAD, first guess at the structure, which DFT may not use (4 atoms): 16 s on 4 vCPUs (AMD EPYC).", "Our DFT code, r²SCAN single point, 11 runs: from 6 s (4 atoms, 384 k-points, light settings) to 31 s (8 atoms, 256 k-points, spin-polarised, light settings) on 4 vCPUs (AMD EPYC), summing to 2.6 min.", "Our DFT code, r²SCAN relaxation, 2 runs (4 atoms, 486 k-points, spin-polarised, 5 steps): 32 to 35 s each on 4 vCPUs (AMD EPYC).", "Our DFT code, r²SCAN relaxation (4 atoms, 2,700 k-points, 6 steps): 21 s on 16 vCPUs (AMD EPYC).", "Our DFT code, r²SCAN single point with band energies (4 atoms, 576 k-points, bands at 234 k-points): 20 s on 4 vCPUs (AMD EPYC).", "Our DFT code, r²SCAN single point with density of states (4 atoms, 2,000 k-points): 27 s on 4 vCPUs (AMD EPYC).", "Our DFT code, r²SCAN+SOC single point with density of states (4 atoms, 2,000 k-points): 28 s on 16 vCPUs (AMD EPYC).", "Together these used 32 vCPU-minutes."]}}